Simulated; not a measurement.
{"formula": "PdSn3", "space_group": "Cmce", "property": "Mössbauer parameters", "of": {"nucleus": "119Sn"}, "method": {"name": "r²SCAN", "program": "dft", "known_error": "In our tests its isomer shifts missed 27 measured ones by 0.12 mm/s on average, and its splittings were typically a quarter off, and too large for tin(II)."}, "notes": ["The parameters are for atoms at rest. The splitting has the sign of eQVzz, for the excited nucleus's tabulated quadrupole moment Q of −132 mb (Stone, IAEA, INDC(NDS)-0833, 2021). A site's number counts its element's sites in the structure's order.", "The isomer shift is against CaSnO₃ or SnO₂, from the density at the nucleus by a straight line that is fitted to measured shifts. How well it ranks similar crystals hasn't been tested.", "Spin–orbit coupling is left out, which can move the gradients at and beside Sn. In our tests it moved some heavy elements' by next to nothing, and Bi's in Bi₂Se₃ by over half.", "The remaining notes are on the crystal's structure and ground state.", "r²SCAN puts grey tin, the reference for Sn, about 0.1 eV per atom too far below white tin, the metal (against the real difference in Mehl et al., arXiv:2010.07168). So a metal's formation energy can be about 0.1 eV too high for each Sn atom, as our fit to measured intermetallics also finds, with a wide scatter. That changes its energy above the hull only where elemental Sn is a competing phase."], "values": {"sites": {"Sn1": {"isomer_shift_mm_per_s": 2.36, "quadrupole_splitting_mm_per_s": -0.73, "Vzz_1e21_V_per_m2": 8.82, "asymmetry": 0.07, "Vzz_axis": "along a"}, "Sn2": {"isomer_shift_mm_per_s": 2.49, "quadrupole_splitting_mm_per_s": 0.36, "Vzz_1e21_V_per_m2": -3.97, "asymmetry": 0.78, "Vzz_axis": "at 51° to its shortest bond (to Pd)"}}, "mean_isomer_shift_mm_per_s": 2.45}, "structure": {"cell": {"a": 17.364, "b": 6.498, "c": 6.511}, "sites": [["Pd", "8d", 0.0851, 0, 0], ["Sn", "8f", 0, 0.1609, 0.3389], ["Sn", "16g", 0.1681, 0.1699, 0.6715]], "relaxed_in": "r²SCAN", "starting_structure": "a measured one from the Crystallography Open Database"}, "ground_state": {"method": "r²SCAN", "program": "dft", "energy_above_hull_meV_per_atom": 50, "magnetic_order": "none"}, "notes_on_the_results": {"notes": ["At Sn2, a coarser mesh of k-points changes the quadrupole splitting by 0.02 mm/s.", "By Löwdin's projections, Sn1's valence shell holds 1.54 s and 2.47 p electrons, of which the p orbital along the axis of Vzz holds 0.75 electrons, and the two across it 0.86 each on average; Sn2's valence shell holds 1.57 s and 2.42 p electrons, of which the p orbital along the axis of Vzz holds 0.85 electrons, and the two across it 0.79 each on average. These counts move charge from anions to cations, so they compare only between sites with like neighbours, and to about 0.03 electron. So small an imbalance says little about the gradient. In a few test crystals an s electron was worth about +3.6 mm/s of shift, and a p electron −0.4."]}, "run_times": {"this_property": ["r²SCAN single point with electric field gradients, 2 runs (16 atoms): 11 s (270 k-points) and 15 s (560 k-points) on 16 vCPUs (AMD EPYC).", "r²SCAN single point (16 atoms, 270 k-points): 18 s on 16 vCPUs (AMD EPYC).", "Together these used 12 vCPU-minutes."]}}